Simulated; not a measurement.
{"formula": "HfNiP", "space_group": "Pnma", "property": "relaxed structure and formation energy", "method": {"name": "r²SCAN", "program": "dft", "known_error": "On compounds other than oxides and halides in our tests, it missed measured formation enthalpies by 0.06 eV per atom and volumes by 1.6% on average. Its competing phases and elements may have used any of our builds. Put on one zero, their energies agreed within 0.13 meV per atom in nine of ten, but about one magnetic run in fifty ended in another state."}, "notes": ["A learned potential took the relaxation's first steps, and DFT finished it. No distortion of lower symmetry was looked for, except any that an order of spins or orbitals brings, so the crystal may be unstable against one.", "The values with spin–orbit coupling rest on a further run, with no atom moved. All the others leave it out.", "The hull is built from a list of measured and predicted phases of these elements, in the same method. Most of those were relaxed by a learned potential and then loosely by DFT, which in a few left the potential's cell as it was.", "In our tests the cohesive energies of 22 transition metals missed by 0.4 eV per atom on average, and a compound carries its elements' errors in proportion.", "The states at the Fermi level are averaged over about 0.1 eV.", "The formation energy is relative to hcp Hf, ferromagnetic fcc Ni and black P (measured enthalpies usually start from red P or else from white P, which lies higher).", "A real form can lie above another if it is made at high pressure or temperature. DFT can also misrank two forms, as r²SCAN puts rutile above anatase, and hcp Co above bcc."], "values": {"formation_energy_eV_per_atom": -1.113, "energy_above_hull_meV_per_atom": 47, "cohesive_energy_eV_per_atom": 5.91, "band_gap_eV": 0.0, "states_at_fermi_level_per_eV_per_atom": 0.44, "unenhanced_sommerfeld_coefficient_mJ_per_K2_per_mol_of_atoms": 1.04, "density_g_per_cm3": 10.84, "volume_Å3_per_atom": 13.69, "magnetic_order": "none", "formation_energy_with_spin_orbit_eV_per_atom": -1.112, "band_gap_with_spin_orbit_eV": 0.0, "states_at_fermi_level_with_spin_orbit_per_eV_per_atom": 0.44, "dimensions_of_bonding": 3, "is_polar": false, "nearest_neighbours_Å": {"Ni–P": 2.28, "Hf–P": 2.65}, "neighbours": {"Hf": "5 P (1 at 2.65 and 4 at 2.67 Å), 6 Ni at 2.78 to 2.89 Å and 4 Hf (2 at 3.20 and 2 at 3.28 Å) [1 more P at 3.39 Å]", "Ni": "4 P (2 at 2.28, 1 at 2.39 and 1 at 2.41 Å), 6 Hf at 2.78 to 2.89 Å and 2 Ni at 2.86 Å [NiP₄ tetrahedron, angles 101 to 118°]", "P": "4 Ni (2 at 2.28, 1 at 2.39 and 1 at 2.41 Å) and 5 Hf (1 at 2.65 and 4 at 2.67 Å)"}, "lowest_mixture_of_other_formulas": [{"formula": "Hf2NiP2", "space_group": "P6_3/mmc", "share_of_atoms": 0.625, "formation_energy_eV_per_atom": -1.292, "structure_is_by_analogy": true}, {"formula": "Hf3Ni7P4", "space_group": "C2/m", "share_of_atoms": 0.292, "formation_energy_eV_per_atom": -0.933, "structure_is_from": "Alexandria"}, {"formula": "HfNi3", "space_group": "R-3m", "share_of_atoms": 0.083, "formation_energy_eV_per_atom": -0.498, "structure_is_from": "the Materials Project"}], "energy_above_that_mixture_meV_per_atom": 8}, "structure": {"cell": {"a": 6.281, "b": 3.686, "c": 7.098}, "sites": [["Hf", "4c", 0.0186, 0.25, 0.1834], ["Ni", "4c", 0.1561, 0.25, 0.568], ["P", "4c", 0.279, 0.25, 0.889]], "relaxed_in": "r²SCAN", "before_relaxation": {"source": "a calculated one from the Materials Project", "space_group": "Pnma", "cell": {"a": 6.275, "b": 3.679, "c": 7.091}, "sites": [["Hf", "4c", 0.0186, 0.25, 0.1834], ["Ni", "4c", 0.1561, 0.25, 0.5684], ["P", "4c", 0.2788, 0.25, 0.889]]}}, "notes_on_the_results": {"notes": ["Through its 5 P, Hf shares edges with 6 Hf and 6 Ni, and corners with 8 Hf (Hf–P–Hf 135 to 136°) and 8 Ni. Through its 4 P, Ni shares edges with 6 Hf and 2 Ni, and corners with 8 Hf and 8 Ni (Ni–P–Ni 108 to 126°).", "The crystal lies 47 meV per atom above another structure of this formula, one from Alexandria in space group P-6m2. That structure has a formation energy of −1.160 eV per atom and 14.3 Å³ per atom, and is listed with 3 atoms in its primitive cell. On its own mesh of k-points, that structure's gap is zero in r²SCAN.", "The relaxed crystal is itself among the listed phases, one from the Materials Project, and the Materials Project or the COD lists a sample in its space group.", "No lower state came from starting with parallel or opposed spins."]}, "run_times": {"relaxation_and_ground_state": ["r²SCAN single point, 8 runs (12 atoms): from 22 s (192 k-points, spin-polarised, light settings) to 67 s (540 k-points) on 4 vCPUs, summing to 5.0 min.", "r²SCAN single point, 3 runs (spin-polarised, light settings): from 10 s (12 atoms, 192 k-points) to 21 s (24 atoms, 96 k-points) on 16 vCPUs (AMD EPYC), summing to 48 s.", "r²SCAN relaxation (12 atoms, 250 k-points, 7 steps): 17 s on 16 vCPUs (AMD EPYC).", "r²SCAN single point with band energies (12 atoms, 280 k-points, bands at 246 k-points): 12 s on 16 vCPUs (AMD EPYC).", "r²SCAN single point with density of states (12 atoms, 108 k-points, 864-point k-mesh for the density of states): 12 s on 16 vCPUs (AMD EPYC).", "r²SCAN+SOC single point with density of states (12 atoms, 108 k-points, 864-point k-mesh for the density of states): 39 s on 16 vCPUs (AMD EPYC).", "Together these used 54 vCPU-minutes."]}}